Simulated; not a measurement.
{"formula": "Ag2Mg3Cl8", "space_group": "C2/m", "property": "relaxed structure and formation energy", "method": {"name": "r²SCAN", "program": "dft", "known_error": "On oxides and halides in our tests, it missed measured formation enthalpies by 0.07 eV per atom and volumes by 1% on average. Its competing phases and elements may have used any of our builds. Put on one zero, their energies agreed within 0.13 meV per atom in nine of ten, but about one magnetic run in fifty ended in another state."}, "notes": ["A learned potential took the relaxation's first steps, and DFT finished it. No distortion of lower symmetry was looked for, except any that an order of spins or orbitals brings, so the crystal may be unstable against one.", "The hull is built from a list of measured and predicted phases of these elements, in the same method. Most of those were relaxed by a learned potential and then loosely by DFT, which in a few left the potential's cell as it was.", "In our tests the cohesive energies of 22 transition metals missed by 0.4 eV per atom on average, and a compound carries its elements' errors in proportion.", "A label such as Mg1 counts that element's sites, in the structure's order.", "The formation energy is relative to fcc Ag, hcp Mg and Cl₂ molecules.", "Our list of phases has no other structure of this formula, so none was compared.", "r²SCAN puts Cu's and Ag's filled d levels too high, so such a compound's gap is typically 1 to 2 eV too narrow, and can close."], "structure": {"cell": {"a": 12.971, "b": 7.355, "c": 6.414, "beta": 101.02}, "sites": [["Ag", "4i", 0.2754, 0, 0.8837], ["Mg", "2a", 0, 0, 0], ["Mg", "4h", 0, 0.2539, 0.5], ["Cl", "4i", 0.1054, 0, 0.3704], ["Cl", "4i", 0.3881, 0, 0.5934], ["Cl", "8j", 0.112, 0.2351, 0.8688]], "relaxed_in": "r²SCAN", "before_relaxation": {"source": "a calculated one from the Alexandria database", "space_group": "C2/m", "cell": {"a": 13.055, "b": 7.438, "c": 6.502, "beta": 100.54}, "sites": [["Ag", "4i", 0.2791, 0, 0.8893], ["Mg", "2a", 0, 0, 0], ["Mg", "4h", 0, 0.2531, 0.5], ["Cl", "4i", 0.1038, 0, 0.3671], ["Cl", "4i", 0.3888, 0, 0.5933], ["Cl", "8j", 0.1127, 0.2328, 0.8659]]}}, "values": {"formation_energy_eV_per_atom": -1.681, "energy_above_hull_meV_per_atom": 15, "cohesive_energy_eV_per_atom": 3.32, "band_gap_eV": 3.69, "gap_is_direct": true, "least_direct_gap_eV": 3.69, "density_g_per_cm3": 3.16, "volume_Å3_per_atom": 23.1, "magnetic_order": "none", "dimensions_of_bonding": 3, "is_polar": false, "nearest_neighbours_Å": {"Mg–Cl": 2.46, "Ag–Cl": 2.58}, "neighbours": {"Ag": "5 Cl (1 at 2.58, 2 at 2.72 and 2 at 2.75 Å) [distorted AgCl₅ square pyramid]", "Mg1": "6 Cl (2 at 2.50 and 4 at 2.51 Å) [MgCl₆ octahedron, angles 86 to 94°]", "Mg2": "6 Cl (2 at 2.46, 2 at 2.53 and 2 at 2.55 Å) [MgCl₆ octahedron, angles 84 to 95°]", "Cl1": "3 Mg (1 at 2.50 and 2 at 2.55 Å)", "Cl2": "2 Mg at 2.46 Å and 1 Ag at 2.58 Å", "Cl3": "2 Mg at 2.51 and 2.53 Å and 2 Ag at 2.72 and 2.75 Å"}, "shortest_distances_of_other_pairs_Å": {"Mg–Mg": 3.62, "Ag–Mg": 3.79}, "lowest_mixture_of_other_formulas": [{"formula": "MgCl2", "space_group": "R-3m", "share_of_atoms": 0.692, "formation_energy_eV_per_atom": -2.164, "structure_is_from": "the Materials Project"}, {"formula": "AgCl", "space_group": "Fm-3m", "share_of_atoms": 0.308, "formation_energy_eV_per_atom": -0.642, "structure_is_from": "the Materials Project"}], "energy_above_that_mixture_meV_per_atom": 15}, "notes_on_the_results": {"notes": ["Through its 5 Cl, Ag shares edges with 2 Ag and 1 Mg, and corners with 8 Mg. Through its 6 Cl, Mg1 shares edges with 2 Ag and 4 Mg, and corners with 4 Ag. Through its 6 Cl, Mg2 shares edges with 4 Mg, and corners with 6 Ag.", "The relaxed crystal is itself among the listed phases, one from Alexandria.", "No moments survive from a start with parallel spins.", "The band gap is direct, at Γ. The valence bands are as high at the zone-boundary point k = (0, 0, 0.5), to within 0.01 eV. Here k is in the reciprocal axes of the conventional cell."]}, "run_times": {"relaxation_and_ground_state": ["The learned potential PET-MAD, first guess at the structure, which DFT may not use (13 atoms): 12 s on 4 vCPUs (AMD EPYC).", "r²SCAN single point, 2 runs (13 atoms): 21 s (135 k-points) and 24 s (30 k-points, spin-polarised) on 4 vCPUs.", "r²SCAN relaxation (13 atoms, 30 k-points, 5 steps): 9 s on 4 vCPUs (AMD EPYC).", "r²SCAN single point with band energies (13 atoms, 30 k-points, bands at 84 k-points): 11 s on 16 vCPUs (Intel Xeon).", "r²SCAN single point with band energies (13 atoms, 30 k-points, bands at 11 k-points): 7 s on 4 vCPUs (AMD EPYC).", "Together these used 7.8 vCPU-minutes."]}}